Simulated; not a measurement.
{"formula": "NaNbO2", "space_group": "P6_3/mmc", "property": "effective masses", "method": {"name": "r²SCAN without spin–orbit coupling or phonons, as the bare bands' conductivity masses, averaged over each edge's carriers at 300 K", "program": "The DFT code and BoltzTraP2 26.3.1", "known_error": "In our tests against HSE06 with spin–orbit coupling, r²SCAN's mean masses were 8% off for the electrons of 12 semiconductors and 13% off for the holes of nine, which were mostly too light."}, "notes": ["A carrier's mass is the harmonic mean over directions.", "The distance to the next band is the least at one k-point, among the states within 0.1 eV of the edge.", "Coordinates of k are in the reciprocal axes of the conventional cell.", "The remaining notes are on the crystal's structure and ground state.", "The gap in r²SCAN is typically 20 to 30% too narrow, by our tests."], "values": {"electron_mass_mₑ": 1.6, "electron_masses_by_direction_mₑ": {"in the ab plane": 1.8, "along c": 1.2}, "electron_density_of_states_mass_mₑ": 4.5, "effective_density_of_conduction_states_at_300_K_per_cm3": 2.4e+20, "conduction_bottom_at": "near k = (0.08, 0.08, 0)", "distance_to_the_next_conduction_band_eV": 0.04, "hole_mass_mₑ": 0.73, "hole_masses_by_direction_mₑ": {"in the ab plane": 0.59, "along c": 1.4}, "hole_density_of_states_mass_mₑ": 0.76, "effective_density_of_valence_states_at_300_K_per_cm3": 1.7e+19, "valence_top_at": "Γ", "distance_to_the_next_valence_band_eV": 0.23}, "structure": {"cell": {"a": 2.957, "c": 11.507}, "sites": [["Na", "2a", 0, 0, 0], ["Nb", "2c", "1/3", "2/3", 0.25], ["O", "4f", "1/3", "2/3", 0.6367]], "relaxed_in": "r²SCAN", "starting_structure": "a measured one from the Crystallography Open Database"}, "ground_state": {"method": "r²SCAN", "program": "dft", "energy_above_hull_meV_per_atom": 0, "magnetic_order": "none"}, "run_times": {"this_property": ["r²SCAN single point with band energies, 7 runs (8 atoms, 128 k-points): from 4 s (bands at 10 k-points) to 11 s (bands at 320 k-points) on 4 vCPUs (AMD EPYC), summing to 53 s.", "BoltzTraP2, band interpolation and Boltzmann transport (8 atoms, 6 bands, 387 irreducible k-points): 48 s on 4 vCPUs (Intel Xeon).", "Together these used 6.7 vCPU-minutes."]}}